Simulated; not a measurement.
{"property": "formation energy and charge levels of a defect in a 2D semiconductor or insulator", "host": "monolayer InSe (GaSe type)", "formula": "InSe", "defect": "an interstitial of Si inside the layer", "symbol": "Si_i", "series": ["Interstitials in monolayer InSe, with what is put in changing", "Monolayers with Si as an interstitial, with the host changing"], "method": "Plane-wave PAW DFT in our DFT code, on a free-standing monolayer that repeats only in its plane, with no symmetry and no vibrations. r²SCAN+rVV10 made 104 rough relaxations in a cell of 36 sites at one k-point, from different sites, remade bonds, random moves and net spins, and from the lowest neutral shapes among 120 relaxations in a learned potential. The search had no starts from the learned potential PET-MAD. In 3,051 other cases its starts gave a neutral form over 0.1 eV (4% of a typical gap) below the other first starts' in 1.0%, and such a form of another defect in 2.4%. That test covered only neutral states. r²SCAN+rVV10 relaxed the lowest few at each charge in the main cell of 144 sites at Γ, and HSE06, which has no dispersion here, relaxed the lowest few of those, and each charge's shape at the next. r²SCAN+rVV10 also tried HSE06's lowest. rev-vdW-DF2 relaxed only r²SCAN+rVV10's lowest, or failing that HSE06's. Each of these three functionals has its own lattice, which is held. Forces were brought under 0.025 eV/Å. The charges from −2 to +2 were tried. The screened hybrid is a single point on HSE06's structure. It is r²SCAN with a share of exact exchange that follows the sheet's calculated screening, from 14% at short range to 100% at long range. Spin–orbit coupling is only in the values that name it, which are single points with any moment along the normal. Each listed charge's lowest state in the main cell was tested by our DFT code's search for lower electronic states. A charged cell is corrected to a lone defect by our own form of the dielectric-slab correction (after Komsa and others, Phys. Rev. X 4, 031044), with r²SCAN+rVV10's static polarisabilities and the far atoms' potentials.", "lab_check_and_known_error": "This kind missed its lab check for levels, sites and ionisation energies, and passed it for the type of doping. The levels were measured by tunnelling in Mo and W dichalcogenides on substrates, while these sheets are free, and are themselves uncertain by 0.1 to 0.35 eV. With spin–orbit shifts added, HSE06's one-electron levels missed 21 measured depths by 0.30 eV on average (14% of the gap, against a mark of 10%), mostly by being shallower, and ordered 87% of clearly different pairs rightly. Its charge transition levels missed 12 by 0.29 eV (15%), the screened hybrid's by 0.27 (14%), and both ordered only 55% rightly. HSE06 had the measured type of doping in 24 of 26 cases, and the site, shape or spin in 10 of 14, some of them measured on thicker crystals, and two hosts' ionisation energies missed by 3% on average. Before doubtful measurements were set aside those were 25 of 29, 10 of 15 and, for three hosts, 6%. No formation energy was checked against a measurement. In r²SCAN+rVV10, and mostly in Mo and W dichalcogenides, a cell about twice as large moved formation energies and levels by 0.02 eV on average (under 1% of the mean energy or gap), though a shallow carrier's can move by 0.2. In that functional VASP repeated 49 formation energies to 0.02 eV on average (0.7% of their mean size), and 99 levels to under 0.01 eV (0.3% of the gap). In 59 cases from across this kind, a search with three times the starts found an HSE06 state that was over 0.1 eV lower (4% of a typical gap) at 10 of 195 charges, by up to 0.85 eV, though at none in a Mo or W dichalcogenide.", "definitions": "A defect counts as named while its guests stay near their sites and no other atom leaves its own by most of a bond. Other defects of the same atoms, such as swaps, weren't searched in full. Charge transition levels are thermodynamic, between the lowest shapes and spins found at each charge, and include the weakly screened energy of charging a sheet in vacuum. Of the band gaps, only the screened hybrid's and G₀W₀'s have that energy too, so a level just beyond another method's edge (a negative depth) can be inside a free sheet's gap. The screened hybrid's depths can be a few tenths of an eV too large, as its gap is mostly wider than G₀W₀'s and lacks spin–orbit coupling. A substrate or a dielectric would narrow the gap, and make donors and acceptors shallower. A carrier spreads over the cell if its mean weight on the outer half of the atoms is over 60% of that on all. A charge that is only such a carrier isn't counted, and a method that doesn't hold a charge has no value for its levels. A defect that is positive at mid-gap acts as a donor, and one that is negative as an acceptor, while a neutral one may still be a deep trap. There two charges are given where a level lies within 0.1 eV, and a neutral defect's spread carrier counts as given up. The screening length is 2π times the in-plane polarisability. One-electron levels are Kohn–Sham eigenvalues above that method's valence band, aligned by the far atoms with no charge correction. They're among the ten bands on either side of the last filled one, less those that spread over the cell. Without spin or spin–orbit coupling each holds two electrons. HSE06's solid reservoirs have r²SCAN+rVV10's cells, which are scaled to its own minimum unless they hold layers, chains or molecules. In a limit that is rich in one of the host's elements, the monolayer sets the other's, and no further compound is considered. A method in which the monolayer is unstable against its elements has no such limits. Heights count from the bent sheet, and nearest atoms are in Å from the defect's middle, with z along the normal. Moments are Hirshfeld's. A small v is a vacancy.", "notes": ["In HSE06 and r²SCAN+rVV10 neutral Si_i is metastable, since the same atoms are lower as another defect, which is described at the end. No barrier between them was calculated, and no other neutral value is of that form.", "In HSE06 the level to the charge -2 lies well inside the conduction band, and isn't listed."], "host_values": {"lattice_constants_Å": {"HSE06": [4.039], "r²SCAN+rVV10": [4.007], "rev-vdW-DF2": [4.049]}, "bonds_in_HSE06_Å": {"In–Se": [2.65], "In–In": [2.8]}, "band_gap_eV": {"HSE06": 2.27, "screened hybrid": 3.18, "r²SCAN+rVV10": 2.07, "rev-vdW-DF2": 1.46, "r²SCAN+rVV10 with spin–orbit coupling": 2.05, "G₀W₀ from r²SCAN, on HSE06's structure": 3.02}, "valence_band_from_the_vacuum_eV": {"HSE06": -6.43, "screened hybrid": -6.95, "r²SCAN+rVV10": -6.27, "rev-vdW-DF2": -6.16, "r²SCAN+rVV10 with spin–orbit coupling": -6.24}, "static_screening_length_in_r²SCAN+rVV10_Å": 40.1, "carriers_trapped_by_the_perfect_sheet": {"about": "In the same cells and methods, the sheet with no defect was searched for a pair of holes or of electrons that traps itself, from joined atoms and broken bonds, and in HSE06 for a single carrier, from a few distortions. A positive depth means that they are lower trapped than in the band, and a negative one that the state is metastable. No barrier to trapping was calculated, and none of this was checked against a measurement.", "states": [{"carriers": "a hole", "structure_in_HSE06": "No bond is made or broken. The largest moment is 0.09 μB, on Se.", "transition": "(+1/0)", "above_the_valence_band_eV": {"HSE06": -0.24, "screened hybrid": 0.2}}, {"carriers": "two holes", "structure_in_HSE06": "One In lies 1.09 Å outwards from a site of In, with 3 Se at 2.52 Å. One In lies 1.09 Å outwards from a site of In, with 3 Se at 2.52 Å. Those two sites are 2.80 Å apart, one above the other.", "transition": "(+2/0)", "above_the_valence_band_eV": {"HSE06": -0.41, "screened hybrid": -0.05, "r²SCAN+rVV10": -0.74}}]}, "formation_energy_eV_per_formula_unit": {"HSE06": -1.29, "r²SCAN+rVV10": -1.2, "rev-vdW-DF2": -0.89}}, "formation_energy_when_neutral_eV": {"caution": "Some of these results are doubtful; see the notes after them.", "from diamond-structure Si": {"HSE06": 2.86, "r²SCAN+rVV10": 2.9, "rev-vdW-DF2": 2.56}, "notes_on_the_results": {"caution": ["At the charge 0 the same atoms were 0.3 eV lower as another defect, in HSE06, which isn't counted."]}}, "energy_released_as_the_free_neutral_atom_joins_the_sheet_eV": {"HSE06": 1.72, "r²SCAN+rVV10": 1.91, "rev-vdW-DF2": 2.06}, "charge_with_the_Fermi_level_at_mid_gap": {"HSE06": "0", "screened hybrid": "0", "r²SCAN+rVV10": "0", "rev-vdW-DF2": "0"}, "charges_stable_within_the_gap": {"HSE06": [2, 1, 0], "screened hybrid": [2, 1, 0, -1]}, "charge_transition_levels": [{"transition": "(+2/+1)", "from_the_vacuum_eV": {"HSE06": -6.06, "screened hybrid": -6.18, "r²SCAN+rVV10": -6.11, "rev-vdW-DF2": -6.03, "r²SCAN+rVV10 with spin–orbit coupling": -6.11}, "above_the_valence_band_eV": {"HSE06": 0.38, "screened hybrid": 0.77, "r²SCAN+rVV10": 0.16, "rev-vdW-DF2": 0.13, "r²SCAN+rVV10 with spin–orbit coupling": 0.13}, "below_the_conduction_band_eV": {"HSE06": 1.89, "screened hybrid": 2.41, "r²SCAN+rVV10": 1.91, "rev-vdW-DF2": 1.33, "r²SCAN+rVV10 with spin–orbit coupling": 1.91}}, {"transition": "(+1/0)", "caution": "Some of these results are doubtful; see the notes after them.", "from_the_vacuum_eV": {"HSE06": -5.84, "screened hybrid": -5.88, "r²SCAN+rVV10": -5.86, "rev-vdW-DF2": -5.96, "r²SCAN+rVV10 with spin–orbit coupling": -5.86}, "above_the_valence_band_eV": {"HSE06": 0.59, "screened hybrid": 1.06, "r²SCAN+rVV10": 0.41, "rev-vdW-DF2": 0.2, "r²SCAN+rVV10 with spin–orbit coupling": 0.38}, "below_the_conduction_band_eV": {"HSE06": 1.67, "screened hybrid": 2.12, "r²SCAN+rVV10": 1.66, "rev-vdW-DF2": 1.27, "r²SCAN+rVV10 with spin–orbit coupling": 1.66}, "notes_on_the_results": {"caution": ["At the charge 0 the same atoms were 0.3 eV lower as another defect, in HSE06, which isn't counted."]}}, {"transition": "(0/-1)", "caution": "Some of these results are doubtful; see the notes after them.", "from_the_vacuum_eV": {"HSE06": -4.08, "screened hybrid": -4.18, "r²SCAN+rVV10": -4.22, "rev-vdW-DF2": -4.16, "r²SCAN+rVV10 with spin–orbit coupling": -4.22}, "above_the_valence_band_eV": {"HSE06": 2.35, "screened hybrid": 2.76, "r²SCAN+rVV10": 2.05, "rev-vdW-DF2": 1.99, "r²SCAN+rVV10 with spin–orbit coupling": 2.02}, "below_the_conduction_band_eV": {"HSE06": -0.08, "screened hybrid": 0.42, "r²SCAN+rVV10": 0.03, "rev-vdW-DF2": -0.53, "r²SCAN+rVV10 with spin–orbit coupling": 0.03}, "notes_on_the_results": {"caution": ["At the charge 0 the same atoms were 0.3 eV lower as another defect, in HSE06, which isn't counted."]}}], "agreement_of_the_methods": "HSE06, r²SCAN+rVV10 and rev-vdW-DF2 agree on the sign of the formation energy from the elements, and span 0.34 eV, or 12% of the largest. HSE06, screened hybrid, r²SCAN+rVV10 and rev-vdW-DF2 agree on its charge at mid-gap. From the vacuum, the 4 functionals' (+2/+1) levels span 0.15 eV, or 7% of HSE06's gap. From the vacuum, the 4 functionals' (+1/0) levels span 0.12 eV, or 5% of HSE06's gap. From the vacuum, the 4 functionals' (0/-1) levels span 0.14 eV, or 6% of HSE06's gap.", "states": [{"charge": 2, "method": "HSE06", "net_spin_μB": 0, "structure": "One Si lies in the sheet's middle plane, bridging two atoms, with 2 Se at 2.39 Å and 4 In at 2.87 Å.", "Bader_charges_e": ["Si +0.63"], "one_electron_levels_in_the_gap_eV": {"HSE06": ["1.70: empty, 43% on In, 34% on Se, 23% on Si", "1.97: empty, 56% on Se, 41% on In", "2.23: empty, 67% on In, 31% on Se"], "r²SCAN+rVV10 with spin–orbit coupling": ["1.29 (×2): empty", "1.71 (×2): empty", "1.90 (×2): empty"]}, "charge_correction_eV": 2.72, "nearest_atoms": ["Si 0.00 0.00 -0.01", "Se 1.14 0.67 -1.99", "Se 1.14 0.67 1.98", "In 1.24 -2.12 -1.47", "In 1.24 -2.12 1.47", "In -1.22 2.15 -1.47", "In -1.22 2.15 1.46", "In -2.89 -1.66 -1.39", "In -2.89 -1.66 1.39", "Se -0.90 -2.89 -2.69", "Se -0.90 -2.89 2.68", "Se -2.96 0.68 -2.69", "Se -2.95 0.68 2.68"], "next_states_found": [{"higher_by_eV": {"HSE06": 0.08}, "net_spin_μB": 0, "structure": "One In lies 0.87 Å from the sheet's middle plane, with 1 Si at 2.50 Å, 2 Se at 2.50 and 2.67 Å and 2 In at 3.27 Å. One Si lies 0.29 Å inwards and 0.88 Å sideways from a site of In, with 2 Se at 2.31 Å and 2 In at 2.50 and 2.64 Å. From it, that site's other neighbours are 1 Se at 4.42 Å. The sheet bends by 0.3 Å across the cell."}]}, {"charge": 1, "method": "HSE06", "net_spin_μB": 1, "structure": "One In lies 0.92 Å outwards and 0.84 Å sideways from a site of In, with 1 Si at 2.50 Å and 2 Se at 2.55 and 2.57 Å. From it, that site's other neighbours are 1 Se at 3.17 Å and 1 In at 4.43 Å. One Si lies 0.83 Å inwards and 1.01 Å sideways from a site of In, with 1 Se at 2.35 Å and 2 In at 2.50 and 2.59 Å. The sheet bends by 0.3 Å across the cell.", "largest_moments_μB": ["Si 0.47", "In 0.07", "Se 0.06"], "Bader_charges_e": ["In +0.83", "Si +0.15"], "one_electron_levels_in_the_gap_eV": {"HSE06": ["0.20: up, filled, 42% on Se, 30% on In, 28% on Si", "1.39: down, empty, 39% on Si, 30% on In, 30% on Se"], "r²SCAN+rVV10 with spin–orbit coupling": ["0.19: filled", "1.01: empty"]}, "charge_correction_eV": 0.7, "nearest_atoms": ["In -0.63 0.54 -2.32", "Si 0.49 -0.74 -0.49", "Se 2.16 -0.95 -2.12", "Se 0.07 2.87 -3.06", "Se -2.36 -1.09 -3.28", "In 0.37 0.08 1.97", "In 2.23 -3.48 -1.19", "In -1.85 -3.13 -1.56", "In -4.05 0.16 -1.58", "In -1.94 3.82 -1.53", "In 2.23 -3.32 1.62", "In -1.85 -3.21 1.28", "Se -3.94 2.56 -2.72", "In 2.12 3.66 -1.45", "Se -1.93 -0.96 2.68", "In 4.34 0.26 -1.09", "Se 2.40 -1.10 3.09"], "next_states_found": [{"higher_by_eV": {"HSE06": 0.01}, "net_spin_μB": 1, "structure": "One Si lies 0.50 Å from the sheet's middle plane, with 2 Se at 2.34 and 2.40 Å and 2 In at 2.62 and 2.86 Å. Of the host's atoms, these have drawn apart: In–Se from 2.65 to 3.72 Å. The sheet bends by 0.2 Å across the cell."}, {"higher_by_eV": {"HSE06": 0.11}, "net_spin_μB": 1, "structure": "One In lies 0.87 Å from the sheet's middle plane, with 2 Se at 2.61 and 2.89 Å, 1 Si at 2.82 Å and 3 In at 2.95, 3.07 and 3.34 Å. One Si lies 0.83 Å from the sheet's middle plane, bridging two atoms, with 2 Se at 2.35 and 2.44 Å and 2 In at 2.82 Å. A site of In is empty, and around it Se–Se is 3.58, 4.23 and 4.26 Å, against 4.04 Å in the perfect sheet."}]}, {"charge": 0, "method": "HSE06", "net_spin_μB": 0, "structure": "One In lies 0.73 Å outwards and 0.77 Å sideways from a site of In, with 1 Si at 2.50 Å and 3 Se at 2.57, 2.62 and 3.09 Å. From it, that site's other neighbours are 1 In at 4.02 Å. One Si lies 0.87 Å inwards and 1.33 Å sideways from a site of In, with 1 Se at 2.43 Å and 2 In at 2.50 and 2.55 Å. The sheet bends by 0.2 Å across the cell.", "Bader_charges_e": ["In +0.76", "Si +0.00"], "one_electron_levels_in_the_gap_eV": {"HSE06": ["0.15: filled, 50% on Se, 30% on In, 20% on Si", "0.63: filled, 40% on Se, 34% on In, 25% on Si"], "r²SCAN+rVV10 with spin–orbit coupling": ["0.18 (×2): filled", "0.59 (×2): filled"]}, "nearest_atoms": ["In -0.49 0.80 -2.15", "Si 0.49 -0.80 -0.49", "Se 2.24 -0.65 -2.17", "In 0.49 0.45 1.73", "Se 0.16 3.14 -3.00", "Se -2.27 -0.76 -3.26", "In -1.69 -2.77 -1.51", "In 2.36 -3.18 -1.27", "In 2.28 -2.97 1.54", "In -3.94 0.46 -1.59", "In -1.84 -2.95 1.29", "In -1.85 4.11 -1.50", "Se -1.80 -0.64 2.62", "Se 0.31 -4.14 -2.63", "In 2.19 3.96 -1.43", "Se -3.86 2.88 -2.72", "Se 2.46 -0.77 3.05"], "next_states_found": [{"higher_by_eV": {"HSE06": 0.45}, "net_spin_μB": 0, "structure": "One Si lies in the sheet's middle plane, bridging two atoms, with 2 In at 2.55 Å. Of the host's atoms, these have drawn apart: In–In from 2.80 to 4.09 Å."}]}, {"charge": -1, "method": "HSE06", "net_spin_μB": 1, "structure": "One Si lies 0.20 Å from the sheet's middle plane, bridging two atoms, with 4 In at 2.48, 2.51 and 2.90 (×2) Å. Of the host's atoms, these have drawn apart: In–In from 2.80 to 4.33 Å.", "largest_moments_μB": ["Si 0.44", "Se 0.06", "Se 0.06", "In 0.05", "In 0.05"], "Bader_charges_e": ["Si -0.51"], "one_electron_levels_in_the_gap_eV": {"HSE06": ["0.05: up, filled, 66% on Se, 33% on In", "0.31: up, filled, 51% on Se, 25% on Si, 24% on In", "0.90: up, filled, 39% on In, 38% on Se, 23% on Si", "1.28: up, filled, 41% on Si, 31% on Se, 28% on In", "0.05 (×2): down, filled, 66% on Se, 34% on In", "0.44: down, filled, 51% on Se, 25% on In, 24% on Si", "1.03: down, filled, 39% on In, 37% on Se, 23% on Si"], "r²SCAN+rVV10 with spin–orbit coupling": ["0.05 (×3): filled", "0.36: filled", "0.43: filled", "0.87: filled", "0.95: filled", "1.17: filled", "2.02: empty"]}, "charge_correction_eV": 0.67, "nearest_atoms": ["Si 0.00 0.00 0.23", "In 1.19 -0.69 2.31", "In 0.96 -0.56 -2.02", "In -0.69 2.58 1.33", "In -2.59 -0.70 1.33", "In -0.78 2.91 -1.48", "In -2.92 -0.79 -1.48", "Se 1.21 1.90 3.15", "Se -1.05 -2.00 3.15", "Se 1.17 1.90 -3.03", "Se -1.07 -1.98 -3.03", "Se -2.86 1.64 2.54"], "next_states_found": [{"higher_by_eV": {"HSE06": 0.05}, "net_spin_μB": 1, "structure": "One In lies 0.15 Å outwards and 1.19 Å sideways from a site of In, with 1 Si at 2.54 Å, 2 Se at 2.70 and 2.74 Å and 2 In at 3.17 Å. From it, that site's other neighbours are 1 Se at 3.57 Å and 1 In at 3.63 Å. One Si lies 0.81 Å inwards and 1.38 Å sideways from a site of In, with 1 Se at 2.39 Å and 3 In at 2.54, 2.56 and 3.02 Å. The sheet bends by 0.3 Å across the cell."}]}], "lowest_neutral_shapes_of_the_search": [{"method": "r²SCAN+rVV10, roughly, in the small cell", "above_the_lowest_eV": 0.0, "net_spin_μB": 0, "structure": "One In lies 0.78 Å outwards and 0.84 Å sideways from a site of In, with 1 Si at 2.51 Å and 3 Se at 2.57, 2.62 and 3.03 Å. From it, that site's other neighbours are 1 In at 4.07 Å. One Si lies 0.83 Å inwards and 1.29 Å sideways from a site of In, with 1 Se at 2.45 Å and 3 In at 2.51, 2.54 and 2.98 Å. The sheet bends by 0.1 Å across the cell."}, {"method": "r²SCAN+rVV10, roughly, in the small cell", "above_the_lowest_eV": 0.31, "net_spin_μB": 0, "structure": "One Si lies 0.09 Å from the sheet's middle plane, in a hollow, with 5 In at 2.59 (×2), 2.75 (×2) and 2.87 Å. Of the host's atoms, these have drawn apart: In–In from 2.78 to 3.25 Å and In–In from 2.78 to 4.06 Å."}, {"method": "r²SCAN+rVV10, roughly, in the small cell", "above_the_lowest_eV": 0.33, "net_spin_μB": 0, "structure": "One In lies 0.73 Å from the sheet's middle plane, in a hollow, with 2 Se at 2.67 and 2.83 Å, 4 In at 2.87, 3.03, 3.13 and 3.16 Å and 1 Si at 2.92 Å. One Si lies 0.85 Å from the sheet's middle plane, bridging two atoms, with 2 Se at 2.38 and 2.45 Å and 3 In at 2.74 and 2.92 (×2) Å. A site of In is empty, and around it Se–Se is 3.56, 3.97 and 4.12 Å, against 4.01 Å in the perfect sheet."}, {"method": "r²SCAN+rVV10, roughly, in the small cell", "above_the_lowest_eV": 0.39, "net_spin_μB": 0, "structure": "One Si lies in the sheet's middle plane, bridging two atoms, with 4 In at 2.53 (×2) and 2.96 (×2) Å. Of the host's atoms, these have drawn apart: In–In from 2.78 to 4.05 Å."}], "the_same_neutral_atoms_as_another_defect": {"lower_by_eV": {"HSE06": 0.27, "r²SCAN+rVV10": 0.22}, "method": "HSE06", "net_spin_μB": 0, "structure": "One Se lies 1.36 Å outwards and 0.96 Å sideways from a site of Se, with 1 Si at 2.18 Å and 1 In at 2.75 Å. From it, that site's other neighbours are 2 In at 4.14 Å. One Si lies 0.33 Å inwards and 0.37 Å sideways from a site of Se, with 1 Se at 2.18 Å and 3 In at 2.58 (×2) and 2.90 Å. The sheet bends by 0.2 Å across the cell."}, "run_times": ["r²SCAN+rVV10 single point in our DFT code (36 atoms): 12 s on 4 vCPUs (AMD EPYC).", "r²SCAN+rVV10 rough relaxations of the search, up to eight in turn, in our DFT code, 17 runs (37 atoms): 123 to 895 s each on 4 vCPUs (AMD EPYC 9755).", "relaxations with a learned potential, and not DFT (37 atoms): 3 s on one shared H100.", "r²SCAN+rVV10 single point in our DFT code, 7 runs (144 to 145 atoms): 79 to 335 s each on 16 vCPUs (AMD EPYC, AMD EPYC 9755, Intel Xeon 6975P-C).", "r²SCAN+rVV10 relaxation in our DFT code, 18 runs (145 atoms): 238 to 671 s each on 16 vCPUs (AMD EPYC 9755, Intel Xeon 6975P-C).", "HSE06 single point in our DFT code (144 atoms): 15 s on one H200.", "HSE06 relaxation in our DFT code, 19 runs (145 atoms): 15 to 45 s each on one H100.", "r²SCAN+rVV10 search for a lower electronic state in our DFT code, 8 runs (145 atoms): 482 to 968 s each on 16 vCPUs (AMD EPYC 9755).", "HSE06 search for a lower electronic state in our DFT code, 9 runs (145 atoms): 47 to 62 s each on one H100.", "screened hybrid single point in our DFT code (144 atoms): 53 s on one H200.", "screened hybrid single point with a search for a lower electronic state in our DFT code, 5 runs (145 atoms): 73 to 175 s each on one H100.", "rev-vdW-DF2 single point in our DFT code (144 atoms): 48 s on 16 vCPUs (AMD EPYC).", "rev-vdW-DF2 relaxation with a search for a lower electronic state in our DFT code, 5 runs (145 atoms): 208 to 707 s each on 16 vCPUs (AMD EPYC 9755, Intel Xeon 6975P-C).", "r²SCAN+rVV10 spin–orbit single point in our DFT code (144 atoms): 18 s on one H200.", "r²SCAN+rVV10 spin–orbit single point with a search for a lower electronic state in our DFT code, 5 runs (145 atoms): 19 to 57 s each on one H100."]}